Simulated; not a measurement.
{"formula": "Ba3Bi2(PO4)4", "space_group": "C2/c", "property": "shifts of the vibrations at Γ with pressure", "method": {"name": "harmonic modes at Γ, from force constants by perturbation theory in r²SCAN, in cells with 2% less and more volume, with the shape and atoms relaxed", "program": "The DFT code, with our own scripts for the modes and their slopes", "known_error": "In our tests on 14 insulators without moments, half of 62 measured slopes, all under 10 cm⁻¹ per GPa, were met within 0.4, and nine in ten within 1.1."}, "notes": ["A Grüneisen parameter is −d ln ν/d ln V, and a slope is that times the frequency over the bulk modulus, both at zero pressure and 0 K.", "Under 50 cm⁻¹ neither a Grüneisen parameter nor a slope counts as a value, since a small error in the forces can change them much.", "In our tests, two codes' Grüneisen parameters differed by up to 0.15 for lines above 170 cm⁻¹, and mostly by up to 0.4 for those from 90 to 150, and none under 90 was compared. For a line near 90 cm⁻¹ that pressure softens fast, they were −5.9 and −4.4.", "Polar modes are taken at their transverse frequencies.", "The cell's angles change too, so the axes' changes needn't add up to the volume's.", "The vibrations are calculated without spin–orbit coupling, which can shift them with such heavy atoms.", "The remaining notes are on the crystal's structure and ground state.", "With spin–orbit coupling a gap in r²SCAN is usually too narrow, so it needn't be nearer the real one than the gap without."], "caution": "The crystal's structure or ground state is in some doubt; see the notes after the results.", "structure": {"cell": {"a": 20.474, "b": 8.804, "c": 8.739, "beta": 109.99}, "sites": [["Ba", "4e", 0, 0.0548, 0.25], ["Ba", "8f", 0.2166, 0.0622, 0.7744], ["Bi", "8f", 0.0812, 0.4418, 0.6843], ["P", "8f", 0.1112, 0.2127, 0.9876], ["P", "8f", 0.1447, 0.3061, 0.4508], ["O", "8f", 0.0651, 0.319, 0.4031], ["O", "8f", 0.0737, 0.0889, 0.0467], ["O", "8f", 0.0795, 0.3736, -0.0034], ["O", "8f", 0.0949, 0.1934, 0.7987], ["O", "8f", 0.1695, 0.4263, 0.3517], ["O", "8f", 0.1733, 0.358, 0.6347], ["O", "8f", 0.1708, 0.1485, 0.4386], ["O", "8f", 0.1896, 0.2079, 0.0731]], "relaxed_in": "r²SCAN", "starting_structure": "a measured one from the Crystallography Open Database"}, "values": {"highest_mode_slope_cm-1_per_GPa": 1.6, "highest_mode_gruneisen_parameter": 0.08, "least_gruneisen_parameter_of_modes_from_50_cm-1": -0.26, "modes": [{"frequency_cm-1": 39, "symmetry": "Ag", "allowed_in": "Raman", "gruneisen_parameter": null, "slope_cm-1_per_GPa": null, "kinetic_energy_and_motion": "Bi 77%"}, {"frequency_cm-1": 45, "symmetry": "Bg", "allowed_in": "Raman", "gruneisen_parameter": null, "slope_cm-1_per_GPa": null, "kinetic_energy_and_motion": "Bi 59%, O 18%"}, {"frequency_cm-1": 46, "symmetry": "Bu", "allowed_in": "infrared", "gruneisen_parameter": null, "slope_cm-1_per_GPa": null, "kinetic_energy_and_motion": "Bi 58%, O 21%, Ba 20%"}, {"frequency_cm-1": 57, "symmetry": "Au", "allowed_in": "infrared", "gruneisen_parameter": 1.7, "slope_cm-1_per_GPa": 1.7, "kinetic_energy_and_motion": "Bi 44%, Ba 37%, O 16%"}, {"frequency_cm-1": 60, "symmetry": "Ag", "allowed_in": "Raman", "gruneisen_parameter": 2.8, "slope_cm-1_per_GPa": 3.0, "kinetic_energy_and_motion": "Ba 83%"}, {"frequency_cm-1": 64, "symmetry": "Au", "allowed_in": "infrared", "gruneisen_parameter": 3.1, "slope_cm-1_per_GPa": 3.6, "kinetic_energy_and_motion": "Ba 46%, Bi 28%, O 19%"}, {"frequency_cm-1": 65, "symmetry": "Ag", "allowed_in": "Raman", "gruneisen_parameter": 2.5, "slope_cm-1_per_GPa": 2.9, "kinetic_energy_and_motion": "Bi 66%, O 16%"}, {"frequency_cm-1": 65, "symmetry": "Bu", "allowed_in": "infrared", "gruneisen_parameter": 2.0, "slope_cm-1_per_GPa": 2.4, "kinetic_energy_and_motion": "Bi 51%, Ba 42%"}, {"frequency_cm-1": 66, "symmetry": "Bg", "allowed_in": "Raman", "gruneisen_parameter": 2.1, "slope_cm-1_per_GPa": 2.5, "kinetic_energy_and_motion": "Ba 42%, Bi 36%, O 16%"}, {"frequency_cm-1": 69, "symmetry": "Bg", "allowed_in": "Raman", "gruneisen_parameter": 1.4, "slope_cm-1_per_GPa": 1.8, "kinetic_energy_and_motion": "Ba 54%, Bi 29%"}, {"frequency_cm-1": 70, "symmetry": "Bu", "allowed_in": "infrared", "gruneisen_parameter": 2.3, "slope_cm-1_per_GPa": 2.9, "kinetic_energy_and_motion": "Ba 52%, O 23%, Bi 19%"}, {"frequency_cm-1": 77, "symmetry": "Bu", "allowed_in": "infrared", "gruneisen_parameter": 1.2, "slope_cm-1_per_GPa": 1.6, "kinetic_energy_and_motion": "Ba 67%, Bi 24%"}, {"frequency_cm-1": 77, "symmetry": "Bg", "allowed_in": "Raman", "gruneisen_parameter": 1.4, "slope_cm-1_per_GPa": 1.9, "kinetic_energy_and_motion": "Ba 56%, Bi 28%"}, {"frequency_cm-1": 77, "symmetry": "Ag", "allowed_in": "Raman", "gruneisen_parameter": 1.8, "slope_cm-1_per_GPa": 2.5, "kinetic_energy_and_motion": "Bi 34%, Ba 34%, O 25%"}, {"frequency_cm-1": 82, "symmetry": "Ag", "allowed_in": "Raman", "gruneisen_parameter": 0.9, "slope_cm-1_per_GPa": 1.4, "kinetic_energy_and_motion": "Ba 68%, O 24%"}, {"frequency_cm-1": 85, "symmetry": "Bg", "allowed_in": "Raman", "gruneisen_parameter": 1.4, "slope_cm-1_per_GPa": 2.2, "kinetic_energy_and_motion": "Ba 48%, Bi 32%, O 17%"}, {"frequency_cm-1": 86, "symmetry": "Au", "allowed_in": "infrared", "gruneisen_parameter": 1.1, "slope_cm-1_per_GPa": 1.7, "kinetic_energy_and_motion": "Ba 39%, O 31%, Bi 23%"}, {"frequency_cm-1": 88, "symmetry": "Ag", "allowed_in": "Raman", "gruneisen_parameter": 2.3, "slope_cm-1_per_GPa": 3.6, "kinetic_energy_and_motion": "Bi 50%, Ba 36%"}, {"frequency_cm-1": 92, "symmetry": "Au", "allowed_in": "infrared", "gruneisen_parameter": 1.4, "slope_cm-1_per_GPa": 2.3, "kinetic_energy_and_motion": "O 53%, Ba 21%"}, {"frequency_cm-1": 95, "symmetry": "Bu", "allowed_in": "infrared", "gruneisen_parameter": 1.6, "slope_cm-1_per_GPa": 2.7, "kinetic_energy_and_motion": "Ba 68%, O 19%"}, {"frequency_cm-1": 97, "symmetry": "Au", "allowed_in": "infrared", "gruneisen_parameter": 1.3, "slope_cm-1_per_GPa": 2.3, "kinetic_energy_and_motion": "Ba 71%, Bi 20%"}, {"frequency_cm-1": 99, "symmetry": "Bg", "allowed_in": "Raman", "gruneisen_parameter": 0.5, "slope_cm-1_per_GPa": 1.0, "kinetic_energy_and_motion": "O 60%, Ba 20%, P 19%; shifts PO₄ groups"}, {"frequency_cm-1": 101, "symmetry": "Ag", "allowed_in": "Raman", "gruneisen_parameter": 1.4, "slope_cm-1_per_GPa": 2.5, "kinetic_energy_and_motion": "Ba 46%, O 40%"}, {"frequency_cm-1": 102, "symmetry": "Bu", "allowed_in": "infrared", "gruneisen_parameter": 1.2, "slope_cm-1_per_GPa": 2.2, "kinetic_energy_and_motion": "O 61%"}, {"frequency_cm-1": 103, "symmetry": "Au", "allowed_in": "infrared", "gruneisen_parameter": 1.5, "slope_cm-1_per_GPa": 2.7, "kinetic_energy_and_motion": "Ba 41%, Bi 27%, O 26%"}, {"frequency_cm-1": 108, "symmetry": "Ag", "allowed_in": "Raman", "gruneisen_parameter": 1.5, "slope_cm-1_per_GPa": 2.9, "kinetic_energy_and_motion": "Ba 62%, O 23%"}, {"frequency_cm-1": 108, "symmetry": "Bg", "allowed_in": "Raman", "gruneisen_parameter": 1.4, "slope_cm-1_per_GPa": 2.8, "kinetic_energy_and_motion": "Ba 69%, O 23%"}, {"frequency_cm-1": 111, "symmetry": "Bu", "allowed_in": "infrared", "gruneisen_parameter": 1.2, "slope_cm-1_per_GPa": 2.4, "kinetic_energy_and_motion": "O 57%, Ba 33%"}, {"frequency_cm-1": 111, "symmetry": "Bg", "allowed_in": "Raman", "gruneisen_parameter": 1.6, "slope_cm-1_per_GPa": 3.1, "kinetic_energy_and_motion": "Ba 47%, Bi 24%, O 23%"}, {"frequency_cm-1": 117, "symmetry": "Au", "allowed_in": "infrared", "gruneisen_parameter": 1.7, "slope_cm-1_per_GPa": 3.6, "kinetic_energy_and_motion": "O 48%, Ba 32%"}, {"frequency_cm-1": 118, "symmetry": "Bu", "allowed_in": "infrared", "gruneisen_parameter": 1.1, "slope_cm-1_per_GPa": 2.3, "kinetic_energy_and_motion": "O 61%, Bi 18%"}, {"frequency_cm-1": 122, "symmetry": "Ag", "allowed_in": "Raman", "gruneisen_parameter": 1.6, "slope_cm-1_per_GPa": 3.5, "kinetic_energy_and_motion": "O 78%, P 18%; shifts PO₄ groups"}, {"frequency_cm-1": 126, "symmetry": "Ag", "allowed_in": "Raman", "gruneisen_parameter": 2.7, "slope_cm-1_per_GPa": 6.1, "kinetic_energy_and_motion": "O 53%, Ba 21%"}, {"frequency_cm-1": 128, "symmetry": "Bg", "allowed_in": "Raman", "gruneisen_parameter": 1.4, "slope_cm-1_per_GPa": 3.3, "kinetic_energy_and_motion": "Ba 53%, O 28%"}, {"frequency_cm-1": 130, "symmetry": "Bu", "allowed_in": "infrared", "gruneisen_parameter": 2.0, "slope_cm-1_per_GPa": 4.7, "kinetic_energy_and_motion": "Ba 48%, O 38%"}, {"frequency_cm-1": 132, "symmetry": "Bg", "allowed_in": "Raman", "gruneisen_parameter": 1.4, "slope_cm-1_per_GPa": 3.4, "kinetic_energy_and_motion": "O 69%"}, {"frequency_cm-1": 133, "symmetry": "Au", "allowed_in": "infrared", "gruneisen_parameter": 2.2, "slope_cm-1_per_GPa": 5.2, "kinetic_energy_and_motion": "Ba 40%, O 30%, Bi 28%"}, {"frequency_cm-1": 136, "symmetry": "Au", "allowed_in": "infrared", "gruneisen_parameter": 1.0, "slope_cm-1_per_GPa": 2.5, "kinetic_energy_and_motion": "O 66%, P 18%; shifts PO₄ groups"}, {"frequency_cm-1": 141, "symmetry": "Ag", "allowed_in": "Raman", "gruneisen_parameter": 1.3, "slope_cm-1_per_GPa": 3.2, "kinetic_energy_and_motion": "O 82%"}, {"frequency_cm-1": 145, "symmetry": "Bg", "allowed_in": "Raman", "gruneisen_parameter": 1.6, "slope_cm-1_per_GPa": 4.3, "kinetic_energy_and_motion": "O 50%, Ba 24%"}, {"frequency_cm-1": 148, "symmetry": "Bu", "allowed_in": "infrared", "gruneisen_parameter": 2.0, "slope_cm-1_per_GPa": 5.5, "kinetic_energy_and_motion": "O 76%, P 16%"}, {"frequency_cm-1": 150, "symmetry": "Au", "allowed_in": "infrared", "gruneisen_parameter": 1.5, "slope_cm-1_per_GPa": 4.0, "kinetic_energy_and_motion": "O 81%; turns PO₄ groups"}, {"frequency_cm-1": 150, "symmetry": "Bu", "allowed_in": "infrared", "gruneisen_parameter": 0.9, "slope_cm-1_per_GPa": 2.5, "kinetic_energy_and_motion": "O 54%, Ba 38%"}, {"frequency_cm-1": 154, "symmetry": "Bg", "allowed_in": "Raman", "gruneisen_parameter": 1.7, "slope_cm-1_per_GPa": 4.8, "kinetic_energy_and_motion": "O 65%, Ba 20%; turns PO₄ groups"}, {"frequency_cm-1": 155, "symmetry": "Bg", "allowed_in": "Raman", "gruneisen_parameter": 1.6, "slope_cm-1_per_GPa": 4.4, "kinetic_energy_and_motion": "O 62%, Ba 16%, P 16%"}, {"frequency_cm-1": 157, "symmetry": "Bu", "allowed_in": "infrared", "gruneisen_parameter": 1.2, "slope_cm-1_per_GPa": 3.4, "kinetic_energy_and_motion": "O 62%"}, {"frequency_cm-1": 158, "symmetry": "Au", "allowed_in": "infrared", "gruneisen_parameter": 2.2, "slope_cm-1_per_GPa": 6.5, "kinetic_energy_and_motion": "O 70%"}, {"frequency_cm-1": 158, "symmetry": "Ag", "allowed_in": "Raman", "gruneisen_parameter": 1.1, "slope_cm-1_per_GPa": 3.2, "kinetic_energy_and_motion": "O 66%, P 16%"}, {"frequency_cm-1": 162, "symmetry": "Ag", "allowed_in": "Raman", "gruneisen_parameter": 2.0, "slope_cm-1_per_GPa": 5.9, "kinetic_energy_and_motion": "O 82%; turns PO₄ groups"}, {"frequency_cm-1": 166, "symmetry": "Bg", "allowed_in": "Raman", "gruneisen_parameter": 1.9, "slope_cm-1_per_GPa": 5.8, "kinetic_energy_and_motion": "O 85%; turns PO₄ groups"}, {"frequency_cm-1": 170, "symmetry": "Au", "allowed_in": "infrared", "gruneisen_parameter": 2.26, "slope_cm-1_per_GPa": 7.0, "kinetic_energy_and_motion": "O 72%, P 15%"}, {"frequency_cm-1": 173, "symmetry": "Bg", "allowed_in": "Raman", "gruneisen_parameter": 0.99, "slope_cm-1_per_GPa": 3.1, "kinetic_energy_and_motion": "O 78%"}, {"frequency_cm-1": 175, "symmetry": "Au", "allowed_in": "infrared", "gruneisen_parameter": 0.9, "slope_cm-1_per_GPa": 2.8, "kinetic_energy_and_motion": "O 84%"}, {"frequency_cm-1": 185, "symmetry": "Bu", "allowed_in": "infrared", "gruneisen_parameter": 2.38, "slope_cm-1_per_GPa": 8.0, "kinetic_energy_and_motion": "O 77%"}, {"frequency_cm-1": 190, "symmetry": "Ag", "allowed_in": "Raman", "gruneisen_parameter": 1.73, "slope_cm-1_per_GPa": 5.9, "kinetic_energy_and_motion": "O 88%; turns PO₄ groups"}, {"frequency_cm-1": 191, "symmetry": "Bg", "allowed_in": "Raman", "gruneisen_parameter": 1.81, "slope_cm-1_per_GPa": 6.2, "kinetic_energy_and_motion": "O 75%, P 18%"}, {"frequency_cm-1": 206, "symmetry": "Au", "allowed_in": "infrared", "gruneisen_parameter": 0.77, "slope_cm-1_per_GPa": 2.9, "kinetic_energy_and_motion": "O 76%, P 17%"}, {"frequency_cm-1": 207, "symmetry": "Ag", "allowed_in": "Raman", "gruneisen_parameter": 1.38, "slope_cm-1_per_GPa": 5.2, "kinetic_energy_and_motion": "O 77%, P 21%; shifts PO₄ groups"}, {"frequency_cm-1": 208, "symmetry": "Bu", "allowed_in": "infrared", "gruneisen_parameter": 0.89, "slope_cm-1_per_GPa": 3.3, "kinetic_energy_and_motion": "O 80%, P 15%"}, {"frequency_cm-1": 210, "symmetry": "Bg", "allowed_in": "Raman", "gruneisen_parameter": 1.1, "slope_cm-1_per_GPa": 4.2, "kinetic_energy_and_motion": "O 74%, Bi 19%; turns PO₄ groups"}, {"frequency_cm-1": 210, "symmetry": "Au", "allowed_in": "infrared", "gruneisen_parameter": 2.04, "slope_cm-1_per_GPa": 7.8, "kinetic_energy_and_motion": "O 75%"}, {"frequency_cm-1": 223, "symmetry": "Bg", "allowed_in": "Raman", "gruneisen_parameter": 1.74, "slope_cm-1_per_GPa": 7.0, "kinetic_energy_and_motion": "O 86%; turns PO₄ groups"}, {"frequency_cm-1": 224, "symmetry": "Au", "allowed_in": "infrared", "gruneisen_parameter": 1.93, "slope_cm-1_per_GPa": 7.8, "kinetic_energy_and_motion": "O 83%; turns PO₄ groups"}, {"frequency_cm-1": 225, "symmetry": "Ag", "allowed_in": "Raman", "gruneisen_parameter": 1.44, "slope_cm-1_per_GPa": 5.9, "kinetic_energy_and_motion": "O 82%; turns PO₄ groups"}, {"frequency_cm-1": 227, "symmetry": "Bu", "allowed_in": "infrared", "gruneisen_parameter": 1.48, "slope_cm-1_per_GPa": 6.1, "kinetic_energy_and_motion": "O 82%; turns PO₄ groups"}, {"frequency_cm-1": 257, "symmetry": "Bu", "allowed_in": "infrared", "gruneisen_parameter": 0.45, "slope_cm-1_per_GPa": 2.1, "kinetic_energy_and_motion": "O 72%, P 20%"}, {"frequency_cm-1": 259, "symmetry": "Au", "allowed_in": "infrared", "gruneisen_parameter": 0.16, "slope_cm-1_per_GPa": 0.8, "kinetic_energy_and_motion": "O 76%, P 17%"}, {"frequency_cm-1": 261, "symmetry": "Ag", "allowed_in": "Raman", "gruneisen_parameter": 0.66, "slope_cm-1_per_GPa": 3.1, "kinetic_energy_and_motion": "O 80%, P 17%"}, {"frequency_cm-1": 266, "symmetry": "Bg", "allowed_in": "Raman", "gruneisen_parameter": 0.05, "slope_cm-1_per_GPa": 0.2, "kinetic_energy_and_motion": "O 77%"}, {"frequency_cm-1": 267, "symmetry": "Bu", "allowed_in": "infrared", "gruneisen_parameter": 0.6, "slope_cm-1_per_GPa": 2.9, "kinetic_energy_and_motion": "O 88%; turns PO₄ groups"}, {"frequency_cm-1": 273, "symmetry": "Ag", "allowed_in": "Raman", "gruneisen_parameter": 0.53, "slope_cm-1_per_GPa": 2.6, "kinetic_energy_and_motion": "O 87%; turns PO₄ groups"}, {"frequency_cm-1": 278, "symmetry": "Bg", "allowed_in": "Raman", "gruneisen_parameter": 0.24, "slope_cm-1_per_GPa": 1.2, "kinetic_energy_and_motion": "O 73%, P 18%"}, {"frequency_cm-1": 281, "symmetry": "Au", "allowed_in": "infrared", "gruneisen_parameter": 0.33, "slope_cm-1_per_GPa": 1.7, "kinetic_energy_and_motion": "O 72%, P 18%"}, {"frequency_cm-1": 282, "symmetry": "Bu", "allowed_in": "infrared", "gruneisen_parameter": 0.56, "slope_cm-1_per_GPa": 2.9, "kinetic_energy_and_motion": "O 81%, P 16%; turns PO₄ groups"}, {"frequency_cm-1": 287, "symmetry": "Ag", "allowed_in": "Raman", "gruneisen_parameter": 0.35, "slope_cm-1_per_GPa": 1.8, "kinetic_energy_and_motion": "O 70%, P 22%"}, {"frequency_cm-1": 382, "symmetry": "Au", "allowed_in": "infrared", "gruneisen_parameter": 0.43, "slope_cm-1_per_GPa": 3.0, "kinetic_energy_and_motion": "O 97%; bends PO₄ groups"}, {"frequency_cm-1": 383, "symmetry": "Bg", "allowed_in": "Raman", "gruneisen_parameter": 0.31, "slope_cm-1_per_GPa": 2.2, "kinetic_energy_and_motion": "O 99%; bends PO₄ groups"}, {"frequency_cm-1": 385, "symmetry": "Ag", "allowed_in": "Raman", "gruneisen_parameter": 0.27, "slope_cm-1_per_GPa": 1.9, "kinetic_energy_and_motion": "O 99%; bends PO₄ groups"}, {"frequency_cm-1": 386, "symmetry": "Bu", "allowed_in": "infrared", "gruneisen_parameter": 0.29, "slope_cm-1_per_GPa": 2.1, "kinetic_energy_and_motion": "O 98%; bends PO₄ groups"}, {"frequency_cm-1": 396, "symmetry": "Bg", "allowed_in": "Raman", "gruneisen_parameter": 0.34, "slope_cm-1_per_GPa": 2.5, "kinetic_energy_and_motion": "O 98%; bends PO₄ groups"}, {"frequency_cm-1": 401, "symmetry": "Ag", "allowed_in": "Raman", "gruneisen_parameter": 0.37, "slope_cm-1_per_GPa": 2.7, "kinetic_energy_and_motion": "O 97%; bends PO₄ groups"}, {"frequency_cm-1": 402, "symmetry": "Bu", "allowed_in": "infrared", "gruneisen_parameter": 0.46, "slope_cm-1_per_GPa": 3.3, "kinetic_energy_and_motion": "O 97%; bends PO₄ groups"}, {"frequency_cm-1": 408, "symmetry": "Au", "allowed_in": "infrared", "gruneisen_parameter": 0.37, "slope_cm-1_per_GPa": 2.7, "kinetic_energy_and_motion": "O 99%; bends PO₄ groups"}, {"frequency_cm-1": 423, "symmetry": "Bu", "allowed_in": "infrared", "gruneisen_parameter": 0.51, "slope_cm-1_per_GPa": 3.9, "kinetic_energy_and_motion": "O 98%; bends PO₄ groups"}, {"frequency_cm-1": 428, "symmetry": "Ag", "allowed_in": "Raman", "gruneisen_parameter": 0.57, "slope_cm-1_per_GPa": 4.5, "kinetic_energy_and_motion": "O 95%; bends PO₄ groups"}, {"frequency_cm-1": 434, "symmetry": "Au", "allowed_in": "infrared", "gruneisen_parameter": 0.46, "slope_cm-1_per_GPa": 3.6, "kinetic_energy_and_motion": "O 99%; bends PO₄ groups"}, {"frequency_cm-1": 439, "symmetry": "Bg", "allowed_in": "Raman", "gruneisen_parameter": 0.47, "slope_cm-1_per_GPa": 3.7, "kinetic_energy_and_motion": "O 99%; bends PO₄ groups"}, {"frequency_cm-1": 471, "symmetry": "Ag", "allowed_in": "Raman", "gruneisen_parameter": -0.26, "slope_cm-1_per_GPa": -2.2, "kinetic_energy_and_motion": "O 99%; bends PO₄ groups"}, {"frequency_cm-1": 475, "symmetry": "Bu", "allowed_in": "infrared", "gruneisen_parameter": -0.23, "slope_cm-1_per_GPa": -2.0, "kinetic_energy_and_motion": "O 99%; bends PO₄ groups"}, {"frequency_cm-1": 494, "symmetry": "Bg", "allowed_in": "Raman", "gruneisen_parameter": -0.23, "slope_cm-1_per_GPa": -2.0, "kinetic_energy_and_motion": "O 95%; bends PO₄ groups"}, {"frequency_cm-1": 506, "symmetry": "Au", "allowed_in": "infrared", "gruneisen_parameter": -0.1, "slope_cm-1_per_GPa": -0.9, "kinetic_energy_and_motion": "O 96%; bends PO₄ groups"}, {"frequency_cm-1": 528, "symmetry": "Bu", "allowed_in": "infrared", "gruneisen_parameter": 0.11, "slope_cm-1_per_GPa": 1.1, "kinetic_energy_and_motion": "O 73%, P 27%; bends PO₄ groups"}, {"frequency_cm-1": 528, "symmetry": "Ag", "allowed_in": "Raman", "gruneisen_parameter": 0.12, "slope_cm-1_per_GPa": 1.1, "kinetic_energy_and_motion": "O 73%, P 27%; bends PO₄ groups"}, {"frequency_cm-1": 533, "symmetry": "Au", "allowed_in": "infrared", "gruneisen_parameter": 0.12, "slope_cm-1_per_GPa": 1.1, "kinetic_energy_and_motion": "O 73%, P 27%; bends PO₄ groups"}, {"frequency_cm-1": 533, "symmetry": "Bg", "allowed_in": "Raman", "gruneisen_parameter": 0.08, "slope_cm-1_per_GPa": 0.8, "kinetic_energy_and_motion": "O 74%, P 25%; bends PO₄ groups"}, {"frequency_cm-1": 536, "symmetry": "Bg", "allowed_in": "Raman", "gruneisen_parameter": 0.25, "slope_cm-1_per_GPa": 2.4, "kinetic_energy_and_motion": "O 75%, P 25%; bends PO₄ groups"}, {"frequency_cm-1": 536, "symmetry": "Au", "allowed_in": "infrared", "gruneisen_parameter": 0.23, "slope_cm-1_per_GPa": 2.2, "kinetic_energy_and_motion": "O 76%, P 23%; bends PO₄ groups"}, {"frequency_cm-1": 539, "symmetry": "Bu", "allowed_in": "infrared", "gruneisen_parameter": 0.14, "slope_cm-1_per_GPa": 1.4, "kinetic_energy_and_motion": "O 76%, P 24%; bends PO₄ groups"}, {"frequency_cm-1": 545, "symmetry": "Ag", "allowed_in": "Raman", "gruneisen_parameter": 0.18, "slope_cm-1_per_GPa": 1.7, "kinetic_energy_and_motion": "O 76%, P 24%; bends PO₄ groups"}, {"frequency_cm-1": 552, "symmetry": "Bu", "allowed_in": "infrared", "gruneisen_parameter": 0.25, "slope_cm-1_per_GPa": 2.5, "kinetic_energy_and_motion": "O 75%, P 25%; bends PO₄ groups"}, {"frequency_cm-1": 554, "symmetry": "Ag", "allowed_in": "Raman", "gruneisen_parameter": 0.27, "slope_cm-1_per_GPa": 2.7, "kinetic_energy_and_motion": "O 76%, P 23%; bends PO₄ groups"}, {"frequency_cm-1": 554, "symmetry": "Bg", "allowed_in": "Raman", "gruneisen_parameter": 0.23, "slope_cm-1_per_GPa": 2.3, "kinetic_energy_and_motion": "O 78%, P 21%; bends PO₄ groups"}, {"frequency_cm-1": 557, "symmetry": "Ag", "allowed_in": "Raman", "gruneisen_parameter": 0.12, "slope_cm-1_per_GPa": 1.2, "kinetic_energy_and_motion": "O 77%, P 23%; bends PO₄ groups"}, {"frequency_cm-1": 559, "symmetry": "Bu", "allowed_in": "infrared", "gruneisen_parameter": 0.1, "slope_cm-1_per_GPa": 1.0, "kinetic_energy_and_motion": "O 75%, P 24%; bends PO₄ groups"}, {"frequency_cm-1": 559, "symmetry": "Au", "allowed_in": "infrared", "gruneisen_parameter": 0.21, "slope_cm-1_per_GPa": 2.1, "kinetic_energy_and_motion": "O 77%, P 23%; bends PO₄ groups"}, {"frequency_cm-1": 568, "symmetry": "Bg", "allowed_in": "Raman", "gruneisen_parameter": 0.17, "slope_cm-1_per_GPa": 1.8, "kinetic_energy_and_motion": "O 75%, P 25%; bends PO₄ groups"}, {"frequency_cm-1": 572, "symmetry": "Au", "allowed_in": "infrared", "gruneisen_parameter": 0.2, "slope_cm-1_per_GPa": 2.0, "kinetic_energy_and_motion": "O 79%, P 21%; bends PO₄ groups"}, {"frequency_cm-1": 584, "symmetry": "Ag", "allowed_in": "Raman", "gruneisen_parameter": 0.2, "slope_cm-1_per_GPa": 2.1, "kinetic_energy_and_motion": "O 78%, P 22%; bends PO₄ groups"}, {"frequency_cm-1": 587, "symmetry": "Bu", "allowed_in": "infrared", "gruneisen_parameter": 0.22, "slope_cm-1_per_GPa": 2.3, "kinetic_energy_and_motion": "O 78%, P 22%; bends PO₄ groups"}, {"frequency_cm-1": 593, "symmetry": "Bg", "allowed_in": "Raman", "gruneisen_parameter": 0.21, "slope_cm-1_per_GPa": 2.2, "kinetic_energy_and_motion": "O 72%, P 28%; bends PO₄ groups"}, {"frequency_cm-1": 598, "symmetry": "Au", "allowed_in": "infrared", "gruneisen_parameter": 0.12, "slope_cm-1_per_GPa": 1.3, "kinetic_energy_and_motion": "O 77%, P 23%; bends PO₄ groups"}, {"frequency_cm-1": 600, "symmetry": "Au", "allowed_in": "infrared", "gruneisen_parameter": 0.09, "slope_cm-1_per_GPa": 1.0, "kinetic_energy_and_motion": "O 80%, P 20%; bends PO₄ groups"}, {"frequency_cm-1": 609, "symmetry": "Bu", "allowed_in": "infrared", "gruneisen_parameter": -0.05, "slope_cm-1_per_GPa": -0.5, "kinetic_energy_and_motion": "O 86%; bends PO₄ groups"}, {"frequency_cm-1": 613, "symmetry": "Bg", "allowed_in": "Raman", "gruneisen_parameter": 0.01, "slope_cm-1_per_GPa": 0.1, "kinetic_energy_and_motion": "O 86%; bends PO₄ groups"}, {"frequency_cm-1": 629, "symmetry": "Ag", "allowed_in": "Raman", "gruneisen_parameter": 0.05, "slope_cm-1_per_GPa": 0.5, "kinetic_energy_and_motion": "O 89%; bends PO₄ groups"}, {"frequency_cm-1": 879, "symmetry": "Bu", "allowed_in": "infrared", "gruneisen_parameter": 0.16, "slope_cm-1_per_GPa": 2.5, "kinetic_energy_and_motion": "O 58%, P 41%; stretches P–O antisymmetrically"}, {"frequency_cm-1": 880, "symmetry": "Ag", "allowed_in": "Raman", "gruneisen_parameter": 0.16, "slope_cm-1_per_GPa": 2.5, "kinetic_energy_and_motion": "O 60%, P 40%; stretches P–O antisymmetrically"}, {"frequency_cm-1": 892, "symmetry": "Au", "allowed_in": "infrared", "gruneisen_parameter": 0.22, "slope_cm-1_per_GPa": 3.5, "kinetic_energy_and_motion": "O 74%, P 26%; stretches P–O"}, {"frequency_cm-1": 897, "symmetry": "Bg", "allowed_in": "Raman", "gruneisen_parameter": 0.28, "slope_cm-1_per_GPa": 4.5, "kinetic_energy_and_motion": "O 75%, P 25%; stretches P–O"}, {"frequency_cm-1": 903, "symmetry": "Bu", "allowed_in": "infrared", "gruneisen_parameter": 0.49, "slope_cm-1_per_GPa": 8.1, "kinetic_energy_and_motion": "O 70%, P 30%; stretches P–O"}, {"frequency_cm-1": 906, "symmetry": "Bg", "allowed_in": "Raman", "gruneisen_parameter": 0.24, "slope_cm-1_per_GPa": 3.9, "kinetic_energy_and_motion": "O 85%; stretches P–O"}, {"frequency_cm-1": 906, "symmetry": "Ag", "allowed_in": "Raman", "gruneisen_parameter": 0.49, "slope_cm-1_per_GPa": 8.0, "kinetic_energy_and_motion": "O 70%, P 30%; stretches P–O"}, {"frequency_cm-1": 907, "symmetry": "Au", "allowed_in": "infrared", "gruneisen_parameter": 0.27, "slope_cm-1_per_GPa": 4.4, "kinetic_energy_and_motion": "O 91%; stretches P–O"}, {"frequency_cm-1": 913, "symmetry": "Bg", "allowed_in": "Raman", "gruneisen_parameter": 0.27, "slope_cm-1_per_GPa": 4.5, "kinetic_energy_and_motion": "O 79%, P 21%; stretches P–O"}, {"frequency_cm-1": 913, "symmetry": "Au", "allowed_in": "infrared", "gruneisen_parameter": 0.25, "slope_cm-1_per_GPa": 4.1, "kinetic_energy_and_motion": "O 77%, P 23%; stretches P–O"}, {"frequency_cm-1": 916, "symmetry": "Bu", "allowed_in": "infrared", "gruneisen_parameter": 0.21, "slope_cm-1_per_GPa": 3.4, "kinetic_energy_and_motion": "O 90%; stretches P–O"}, {"frequency_cm-1": 919, "symmetry": "Ag", "allowed_in": "Raman", "gruneisen_parameter": 0.24, "slope_cm-1_per_GPa": 4.0, "kinetic_energy_and_motion": "O 90%; stretches P–O"}, {"frequency_cm-1": 932, "symmetry": "Bu", "allowed_in": "infrared", "gruneisen_parameter": 0.4, "slope_cm-1_per_GPa": 6.7, "kinetic_energy_and_motion": "O 84%, P 16%; stretches P–O"}, {"frequency_cm-1": 933, "symmetry": "Ag", "allowed_in": "Raman", "gruneisen_parameter": 0.43, "slope_cm-1_per_GPa": 7.2, "kinetic_energy_and_motion": "O 84%, P 16%; stretches P–O"}, {"frequency_cm-1": 966, "symmetry": "Bg", "allowed_in": "Raman", "gruneisen_parameter": 0.04, "slope_cm-1_per_GPa": 0.6, "kinetic_energy_and_motion": "O 68%, P 32%; stretches P–O antisymmetrically"}, {"frequency_cm-1": 977, "symmetry": "Au", "allowed_in": "infrared", "gruneisen_parameter": 0.27, "slope_cm-1_per_GPa": 4.7, "kinetic_energy_and_motion": "O 65%, P 35%; stretches P–O antisymmetrically"}, {"frequency_cm-1": 994, "symmetry": "Bu", "allowed_in": "infrared", "gruneisen_parameter": -0.08, "slope_cm-1_per_GPa": -1.4, "kinetic_energy_and_motion": "O 60%, P 40%; stretches P–O antisymmetrically"}, {"frequency_cm-1": 1004, "symmetry": "Ag", "allowed_in": "Raman", "gruneisen_parameter": -0.01, "slope_cm-1_per_GPa": -0.2, "kinetic_energy_and_motion": "O 62%, P 38%; stretches P–O antisymmetrically"}, {"frequency_cm-1": 1006, "symmetry": "Au", "allowed_in": "infrared", "gruneisen_parameter": 0.06, "slope_cm-1_per_GPa": 1.2, "kinetic_energy_and_motion": "O 60%, P 40%; stretches P–O antisymmetrically"}, {"frequency_cm-1": 1007, "symmetry": "Bg", "allowed_in": "Raman", "gruneisen_parameter": 0.26, "slope_cm-1_per_GPa": 4.8, "kinetic_energy_and_motion": "O 59%, P 41%; stretches P–O antisymmetrically"}, {"frequency_cm-1": 1036, "symmetry": "Bu", "allowed_in": "infrared", "gruneisen_parameter": 0.32, "slope_cm-1_per_GPa": 6.0, "kinetic_energy_and_motion": "O 64%, P 36%; stretches P–O antisymmetrically"}, {"frequency_cm-1": 1037, "symmetry": "Bg", "allowed_in": "Raman", "gruneisen_parameter": 0.37, "slope_cm-1_per_GPa": 7.0, "kinetic_energy_and_motion": "O 65%, P 35%; stretches P–O antisymmetrically"}, {"frequency_cm-1": 1046, "symmetry": "Au", "allowed_in": "infrared", "gruneisen_parameter": 0.37, "slope_cm-1_per_GPa": 7.1, "kinetic_energy_and_motion": "O 64%, P 36%; stretches P–O antisymmetrically"}, {"frequency_cm-1": 1055, "symmetry": "Ag", "allowed_in": "Raman", "gruneisen_parameter": 0.36, "slope_cm-1_per_GPa": 6.8, "kinetic_energy_and_motion": "O 63%, P 37%; stretches P–O antisymmetrically"}, {"frequency_cm-1": 1097, "symmetry": "Bu", "allowed_in": "infrared", "gruneisen_parameter": 0.34, "slope_cm-1_per_GPa": 6.8, "kinetic_energy_and_motion": "O 55%, P 45%; stretches P–O antisymmetrically"}, {"frequency_cm-1": 1100, "symmetry": "Au", "allowed_in": "infrared", "gruneisen_parameter": 0.34, "slope_cm-1_per_GPa": 6.8, "kinetic_energy_and_motion": "O 55%, P 45%; stretches P–O antisymmetrically"}, {"frequency_cm-1": 1116, "symmetry": "Bg", "allowed_in": "Raman", "gruneisen_parameter": 0.36, "slope_cm-1_per_GPa": 7.3, "kinetic_energy_and_motion": "O 55%, P 45%; stretches P–O antisymmetrically"}, {"frequency_cm-1": 1138, "symmetry": "Ag", "allowed_in": "Raman", "gruneisen_parameter": 0.35, "slope_cm-1_per_GPa": 7.2, "kinetic_energy_and_motion": "O 56%, P 44%; stretches P–O antisymmetrically"}, {"frequency_cm-1": 1142, "symmetry": "Au", "allowed_in": "infrared", "gruneisen_parameter": 0.11, "slope_cm-1_per_GPa": 2.3, "kinetic_energy_and_motion": "O 58%, P 42%; stretches P–O antisymmetrically"}, {"frequency_cm-1": 1143, "symmetry": "Bg", "allowed_in": "Raman", "gruneisen_parameter": 0.09, "slope_cm-1_per_GPa": 1.9, "kinetic_energy_and_motion": "O 57%, P 43%; stretches P–O antisymmetrically"}, {"frequency_cm-1": 1162, "symmetry": "Bu", "allowed_in": "infrared", "gruneisen_parameter": 0.13, "slope_cm-1_per_GPa": 2.8, "kinetic_energy_and_motion": "O 57%, P 43%; stretches P–O antisymmetrically"}, {"frequency_cm-1": 1166, "symmetry": "Ag", "allowed_in": "Raman", "gruneisen_parameter": 0.08, "slope_cm-1_per_GPa": 1.6, "kinetic_energy_and_motion": "O 56%, P 44%; stretches P–O antisymmetrically"}], "bulk_modulus_GPa": 55, "percent_change_of_axes_for_1_percent_of_volume": {"a": 0.54, "b": 0.08, "c": 0.28}}, "ground_state": {"method": "r²SCAN", "program": "dft", "energy_above_hull_meV_per_atom": 0, "magnetic_order": "none"}, "notes_on_the_results": {"notes": ["A separate calculation of its harmonic spectrum, by frozen waves, found no imaginary mode at its own wavevectors.", "The remaining notes are on the crystal's structure and ground state.", "The ground state's band edges weren't searched for again with spin–orbit coupling, so its gap with that may be too wide.", "Without spin–orbit coupling, a wide gap in r²SCAN of an oxide of Bi is typically within about 10% of the measured edge of absorption."]}, "run_times": {"this_property": ["r²SCAN relaxation in a fixed cell, 9 runs (50 atoms, 60 k-points): from 54 s (5 steps) to 1.9 min (8 steps) on 16 vCPUs (AMD EPYC), summing to 12 min.", "r²SCAN DFPT Γ-point phonons with their ground state, 3 runs (50 atoms, 16 k-points): 89 s to 3.2 min each on 16 vCPUs, summing to 7.6 min.", "Together these used 5.3 vCPU-hours."]}}